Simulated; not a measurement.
{"formula": "C12H13Cl3N4O", "space_group": "P-1", "property": "electric field gradients and quadrupole couplings", "method": {"name": "r²SCAN+rVV10", "program": "dft", "known_error": "In our tests on 74 crystals, 83 quadrupole couplings of various elements lay typically 10% from the measured ones, and within 25% four times in five, though small ones can be far off."}, "notes": ["The gradients are for atoms at rest. Vzz is the tensor's principal value of largest size. A coupling is the size of eQVzz/h, for the isotope's tabulated quadrupole moment Q (Stone, IAEA, INDC(NDS)-0833, 2021). A site's number counts its element's sites in the structure's order.", "Our tests had no ²H, and no ¹⁴N in a molecule. Where water or a CH₃, NH₃ or NH₄ group turns, a measured coupling is an average, and can be far smaller."], "caution": "Some of these results are doubtful; see the notes after them.", "values": {"sites": {"C1": {"Vzz_1e21_V_per_m2": 2.88, "asymmetry": 0.79}, "C2": {"Vzz_1e21_V_per_m2": -4.45, "asymmetry": 0.04}, "C3": {"Vzz_1e21_V_per_m2": 2.75, "asymmetry": 0.22}, "C4": {"Vzz_1e21_V_per_m2": 2.84, "asymmetry": 0.26}, "C5": {"Vzz_1e21_V_per_m2": 1.92, "asymmetry": 0.33}, "C6": {"Vzz_1e21_V_per_m2": 1.73, "asymmetry": 0.37}, "C7": {"Vzz_1e21_V_per_m2": -2.92, "asymmetry": 0.2}, "C8": {"Vzz_1e21_V_per_m2": -2.56, "asymmetry": 0.81}, "C9": {"Vzz_1e21_V_per_m2": -1.44, "asymmetry": 0.12}, "C10": {"Vzz_1e21_V_per_m2": 3.03, "asymmetry": 0.14}, "C11": {"Vzz_1e21_V_per_m2": 4.94, "asymmetry": 0.25}, "C12": {"Vzz_1e21_V_per_m2": 3.04, "asymmetry": 0.17}, "H1": {"Vzz_1e21_V_per_m2": 2.79, "asymmetry": 0.08, "isotope": "2H", "quadrupole_coupling_size_MHz": 0.193, "highest_NQR_line_MHz": 0.148}, "H2": {"Vzz_1e21_V_per_m2": 2.54, "asymmetry": 0.01, "isotope": "2H", "quadrupole_coupling_size_MHz": 0.176, "highest_NQR_line_MHz": 0.132}, "H3": {"Vzz_1e21_V_per_m2": 2.86, "asymmetry": 0.06, "isotope": "2H", "quadrupole_coupling_size_MHz": 0.198, "highest_NQR_line_MHz": 0.151}, "H4": {"Vzz_1e21_V_per_m2": 2.93, "asymmetry": 0.09, "isotope": "2H", "quadrupole_coupling_size_MHz": 0.202, "highest_NQR_line_MHz": 0.156}, "H5": {"Vzz_1e21_V_per_m2": 2.75, "asymmetry": 0.07, "isotope": "2H", "quadrupole_coupling_size_MHz": 0.19, "highest_NQR_line_MHz": 0.146}, "H6": {"Vzz_1e21_V_per_m2": 2.79, "asymmetry": 0.09, "isotope": "2H", "quadrupole_coupling_size_MHz": 0.193, "highest_NQR_line_MHz": 0.149}, "H7": {"Vzz_1e21_V_per_m2": 2.68, "asymmetry": 0.08, "isotope": "2H", "quadrupole_coupling_size_MHz": 0.185, "highest_NQR_line_MHz": 0.142}, "H8": {"Vzz_1e21_V_per_m2": 2.94, "asymmetry": 0.1, "isotope": "2H", "quadrupole_coupling_size_MHz": 0.203, "highest_NQR_line_MHz": 0.157}, "H9": {"Vzz_1e21_V_per_m2": 2.8, "asymmetry": 0.09, "isotope": "2H", "quadrupole_coupling_size_MHz": 0.194, "highest_NQR_line_MHz": 0.149}, "H10": {"Vzz_1e21_V_per_m2": 2.67, "asymmetry": 0.07, "isotope": "2H", "quadrupole_coupling_size_MHz": 0.185, "highest_NQR_line_MHz": 0.142}, "H11": {"Vzz_1e21_V_per_m2": 2.45, "asymmetry": 0.05, "isotope": "2H", "quadrupole_coupling_size_MHz": 0.169, "highest_NQR_line_MHz": 0.129}, "H12": {"Vzz_1e21_V_per_m2": 2.67, "asymmetry": 0.06, "isotope": "2H", "quadrupole_coupling_size_MHz": 0.184, "highest_NQR_line_MHz": 0.141}, "H13": {"Vzz_1e21_V_per_m2": 2.65, "asymmetry": 0.06, "isotope": "2H", "quadrupole_coupling_size_MHz": 0.183, "highest_NQR_line_MHz": 0.14}, "O": {"Vzz_1e21_V_per_m2": -17.5, "asymmetry": 0.21, "isotope": "17O", "quadrupole_coupling_size_MHz": 10.8, "highest_NQR_line_MHz": 3.22}, "N1": {"Vzz_1e21_V_per_m2": -8.58, "asymmetry": 0.96, "isotope": "14N", "quadrupole_coupling_size_MHz": 4.24, "highest_NQR_line_MHz": 4.19}, "N2": {"Vzz_1e21_V_per_m2": -4.13, "asymmetry": 0.73, "isotope": "14N", "quadrupole_coupling_size_MHz": 2.04, "highest_NQR_line_MHz": 1.9}, "N3": {"Vzz_1e21_V_per_m2": -9.49, "asymmetry": 0.03, "isotope": "14N", "quadrupole_coupling_size_MHz": 4.69, "highest_NQR_line_MHz": 3.56}, "N4": {"Vzz_1e21_V_per_m2": -10.5, "asymmetry": 0.03, "isotope": "14N", "quadrupole_coupling_size_MHz": 5.18, "highest_NQR_line_MHz": 3.92}, "Cl1": {"Vzz_1e21_V_per_m2": 38.1, "asymmetry": 0.0, "Vzz_axis": "towards a neighbouring C", "isotope": "35Cl", "quadrupole_coupling_size_MHz": 75.2, "highest_NQR_line_MHz": 37.6}, "Cl2": {"Vzz_1e21_V_per_m2": 37.9, "asymmetry": 0.02, "Vzz_axis": "towards a neighbouring C", "isotope": "35Cl", "quadrupole_coupling_size_MHz": 74.9, "highest_NQR_line_MHz": 37.4}, "Cl3": {"Vzz_1e21_V_per_m2": 38.1, "asymmetry": 0.01, "Vzz_axis": "towards a neighbouring C", "isotope": "35Cl", "quadrupole_coupling_size_MHz": 75.4, "highest_NQR_line_MHz": 37.7}}}, "structure": {"cell": {"a": 5.891, "b": 11.378, "c": 11.494, "alpha": 111.74, "beta": 98.71, "gamma": 96.07}, "sites": [["C", "2i", 0.0167, 0.2455, 0.4886], ["C", "2i", 0.0187, 0.2932, 0.9707], ["C", "2i", 0.0607, 0.2904, 0.3953], ["C", "2i", 0.1262, 0.1477, 0.5035], ["C", "2i", 0.217, 0.24, 0.3199], ["C", "2i", 0.2788, 0.0955, 0.427], ["C", "2i", 0.2922, 0.6254, 0.438], ["C", "2i", 0.3343, 0.1425, 0.335], ["C", "2i", 0.4024, 0.6132, 0.3366], ["C", "2i", 0.3962, 0.0073, 0.7204], ["C", "2i", 0.4136, 0.4543, 0.7076], ["C", "2i", 0.4566, 0.8594, 0.8333], ["H", "2i", 0.026, 0.6354, 0.6195], ["H", "2i", 0.0747, 0.6875, 0.1073], ["H", "2i", 0.0879, 0.1119, 0.5746], ["H", "2i", 0.2495, 0.2774, 0.249], ["H", "2i", 0.3135, 0.981, 0.6203], ["H", "2i", 0.2606, 0.0242, 0.7762], ["H", "2i", 0.3163, 0.5871, 0.5113], ["H", "2i", 0.3539, 0.0164, 0.4373], ["H", "2i", 0.3065, 0.897, 0.8677], ["H", "2i", 0.3952, 0.1086, 0.0852], ["H", "2i", 0.3552, 0.4347, 0.7866], ["H", "2i", 0.4142, 0.7546, 0.7954], ["H", "2i", 0.4787, 0.9031, 0.248], ["O", "2i", 0.3253, 0.5265, 0.665], ["N", "2i", 0.1539, 0.7391, 0.3304], ["N", "2i", 0.1407, 0.7043, 0.4318], ["N", "2i", 0.3116, 0.6846, 0.2748], ["N", "2i", 0.4959, 0.0964, 0.2651], ["Cl", "2i", 0.0707, 0.6161, 0.8874], ["Cl", "2i", 0.0577, 0.8739, 0.0665], ["Cl", "2i", 0.3222, 0.336, 0.9844]], "relaxed_in": "r²SCAN+rVV10", "starting_structure": "a measured one from the Crystallography Open Database"}, "ground_state": {"method": "r²SCAN+rVV10", "program": "dft", "energy_above_hull_meV_per_atom": 383, "magnetic_order": "none"}, "notes_on_the_results": {"notes": ["By Löwdin's projections, Cl1's p orbital along the axis of Vzz holds 1.23 electrons, and the two across it 1.94 each on average; Cl2's p orbital along the axis of Vzz holds 1.24 electrons, and the two across it 1.94 each on average; Cl3's p orbital along the axis of Vzz holds 1.24 electrons, and the two across it 1.94 each on average. These counts move charge from anions to cations, so they compare only between sites with like neighbours, and to about 0.03 electron. In our tests such counts followed large changes of a gradient, but not always those of about 10%.", "Where the asymmetry is near 1, Vzz's sign and axis say little.", "The remaining notes are on the crystal's structure and ground state.", "Its volume ends 8% smaller and its cell's c ends 6% shorter than in the measured structure from which it began. The calculation leaves out thermal and zero-point expansion.", "In our tests on crystals of molecules, so narrow a gap in r²SCAN+rVV10 was typically 25 to 40% narrower than HSE06's, which may itself be too narrow."]}, "run_times": {"this_property": ["r²SCAN+rVV10 single point with electric field gradients (66 atoms, 63 k-points): 49 s on 16 vCPUs (Intel Xeon).", "r²SCAN+rVV10 single point (66 atoms, 63 k-points): 54 s on 16 vCPUs (Intel Xeon).", "Together these used 27 vCPU-minutes."]}}